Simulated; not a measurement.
{"formula": "WB", "space_group": "I4_1/amd", "property": "thermal expansion", "method": {"name": "the quasi-harmonic approximation to first order (Grüneisen's relation), by finite displacements in r²SCAN", "program": "The DFT code for the forces and stresses, with our own scripts for the phonons and their sums", "known_error": "In our test of r²SCAN on 24 metals, mostly elements, the mean coefficient near 300 K was typically 10% from the measured one, and nine in ten were within 27%, while along an axis r²SCAN and PBEsol differed by up to 7 × 10⁻⁶/K in seven metals, and by 17 in a layered one."}, "notes": ["The phonons are frozen waves at 2 special wavevectors, in supercells of up to 32 atoms, with the crystal pulled and pushed by up to 0.8%.", "The modes and the stiffness are kept as at 0 K, so above 300 K a real crystal's coefficient usually rises further than these do.", "The full quasi-harmonic approximation, which lets the crystal soften as it swells and here, as a simplification, takes each frequency as a straight line in the strain, is no surer than the first order.", "In our test, a finer set of wavevectors typically moved the Grüneisen parameter of a group of modes by under 0.1, but by up to 0.4, and its mean frequency by up to 6%.", "The listed modes are at the volume of 0 K, and their Grüneisen parameters are for pressure from all sides. A single mode's is less sure than a group's, above all at a low frequency.", "In a metal the axes are much less sure than their mean.", "Left out are defects, melting and other changes of phase, and any anharmonicity beyond the modes' shift with strain.", "A mean coefficient is over the directions, and at one temperature unless a range is named. The bulk moduli are Reuss's bound. Those at 0 and 300 K are the static lattice's at those temperatures' volumes, so they have only the softening that comes from swelling. The modes are grouped by frequency, and their Grüneisen parameters are weighted by heat capacity. Those, the thermal pressures and any compliances are at the volume of 0 K with zero-point motion, and the mean coefficient is the thermal pressure over three times the modulus there.", "Wavevectors q are in the reciprocal axes of the conventional cell.", "The values leave out spin–orbit coupling."], "structure": {"origin_choice": 2, "cell": {"a": 3.129, "c": 16.891}, "sites": [["W", "8e", 0, 0.25, 0.0719], ["B", "8e", 0, 0.25, 0.2188]], "relaxed_in": "r²SCAN", "starting_structure": "a measured one from the Crystallography Open Database"}, "values": {"mean_linear_expansion_at_300_K_1e-6_per_K": 5.4, "expansion_by_axis_at_300_K_1e-6_per_K": {"a": 6.0, "b": 6.0, "c": 4.3}, "thermal_pressure_by_axis_at_300_K_MPa_per_K": {"a": 5.9, "b": 5.9, "c": 5.4}, "compliances_at_0_K_per_TPa": {"S11 + S12": 1.59, "S13": -0.63, "S33": 2.18}, "mean_linear_expansion_by_temperature_1e-6_per_K": {"100 K": 2.6, "200 K": 4.3, "300 K": 5.4, "400 K": 6.0, "500 K": 6.3, "700 K": 6.7, "1000 K": 6.9, "1300 K": 7.0}, "mean_linear_expansion_from_300_to_1000_K_1e-6_per_K": 6.5, "fully_quasi_harmonic_expansion_at_300_K_1e-6_per_K": 5.5, "mean_gruneisen_parameter_at_300_K": 1.89, "mean_frequency_by_half_of_the_modes_cm-1": {"lower": 155, "upper": 576}, "gruneisen_parameter_by_half_of_the_modes": {"lower": 2.0, "upper": 1.7}, "part_of_mean_expansion_by_half_of_the_modes_1e-6_per_K": {"lower": 3.6, "upper": 1.8}, "thermal_pressure_at_300_K_MPa_per_K": 5.7, "zero_point_swelling_percent_of_volume": 0.52, "volume_at_300_K_Å3_per_atom": 10.42, "density_at_300_K_g_per_cm3": 15.51, "static_bulk_modulus_GPa": 360, "bulk_modulus_at_0_K_GPa": 354, "bulk_modulus_at_300_K_GPa": 350, "heat_capacity_at_constant_pressure_at_300_K_J_per_K_mol_atoms": 19.1, "specific_heat_at_300_K_J_per_g_K": 0.197, "electrons_part_of_heat_capacity_J_per_K_mol_atoms": 0.2, "calculated_wavevectors": [{"at": "q = (1/4, 0, 1/4)", "percent_of_zone": 50.0, "modes_as_cm-1_and_gruneisen_parameter": [[97, 1.7], [100, 1.9], [121, 1.8], [132, 2.0], [138, 1.9], [141, 1.8], [146, 2.0], [172, 2.41], [173, 1.96], [179, 1.92], [198, 2.02], [206, 1.83], [469, 1.89], [479, 1.77], [484, 1.85], [525, 1.7], [544, 1.9], [576, 1.77], [584, 1.61], [596, 1.65], [632, 1.42], [633, 1.55], [635, 1.95], [681, 1.75]]}, {"at": "q = (1/2, 1/4, 1/4)", "percent_of_zone": 50.0, "modes_as_cm-1_and_gruneisen_parameter": [[116, 2.5], [118, 2.5], [143, 1.9], [153, 2.0], [153, 2.0], [158, 2.0], [165, 2.0], [167, 2.0], [177, 2.0], [182, 1.95], [186, 2.05], [196, 1.82], [473, 1.87], [480, 1.8], [485, 1.81], [489, 1.76], [575, 1.83], [614, 1.55], [616, 1.54], [644, 1.5], [648, 1.57], [649, 1.64], [652, 1.6], [659, 1.81]]}]}, "measured": ["Measured: bulk modulus 381 GPa (powder, radial X-ray diffraction in a diamond anvil cell to 36 GPa).", "Measured: density 15.3 g/cm³ (α, MoB type).", "Measured: density 15730 kg/m³ (tetragonal).", "Measured: density 15.5 g/cm³ (tetragonal).", "Measured: heat capacity 33.52 J/(mol K) (298.16 K).", "Measured: heat capacity 33.52 J/(mol K), or 16.76 J/(K·mol of atoms) (298.16 K).", "Measured: linear thermal expansion coefficient 6.9 10⁻⁶/K (ceramic).", "Measured: linear thermal expansion coefficient 6.9 10⁻⁶/K (293 to 2478 K, approximate).", "Measured: volume 10.27 Å³/atom (diffraction)."], "ground_state": {"method": "r²SCAN", "program": "dft", "energy_above_hull_meV_per_atom": 0, "magnetic_order": "none"}, "notes_on_the_results": {"notes": ["The wavevectors were chosen by the learned potentials PET-OMAD and PET-MAD, which give 7.2 and 6.2 × 10⁻⁶/K for the mean coefficient, on structures that the potentials relaxed and DFT didn't. In our tests such a set typically missed a denser one's mean coefficient by 1%, and one time in ten by 4%, and an axis by three times as much.", "No mode at these wavevectors has a negative Grüneisen parameter.", "In DFT the crystal has no imaginary mode at the wavevectors that were calculated for these numbers, near the volume that zero-point motion gives it. The electrons are smeared by 0.25 eV, which can hide an instability that comes from states near the Fermi level. The crystal is stable throughout the zone in the learned potentials PET-OMAD, PET-MAD and PET-OMat, on structures that the potentials relaxed and DFT didn't.", "A separate calculation of its harmonic spectrum, by frozen waves, found no imaginary mode at its own wavevectors."]}, "run_times": {"this_property": ["The learned potential PET-OMAD, relaxation, and quasi-harmonic phonons in supercells (8-atom unit cell): 2.3 min on 4 vCPUs (AMD EPYC).", "The learned potential PET-MAD, relaxation, and quasi-harmonic phonons in supercells (8-atom unit cell): 3.1 min on 4 vCPUs (AMD EPYC).", "The learned potential PET-OMat, relaxation, and quasi-harmonic phonons in supercells (8-atom unit cell): 2.2 min on 4 vCPUs (AMD EPYC).", "r²SCAN single point, 14 runs (8 atoms, 1,024 k-points): 17 to 35 s each on 4 vCPUs (AMD EPYC), summing to 5.3 min.", "r²SCAN single point, 80 runs (32 atoms): from 26 s to 90 s (both of those: 96 k-points) on 16 vCPUs, summing to 45 min.", "Together these used 13 vCPU-hours."]}}